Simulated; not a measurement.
{"formula": "YSc2Ga4", "space_group": "I4/mmm", "property": "orbital make-up of the electronic states", "method": {"name": "r²SCAN, with Löwdin's projections of the states", "program": "our DFT code", "known_error": "In our tests on 61 crystals, our DFT code and VASP agreed within 0.05 eV on a centre and 1 point on a share nine times in ten, but another choice of orbitals often changes a share by 10 to 60% of itself, and typically moves a centre by 0.1 eV, or by 0.3 for an early metal's d and 0.7 for a metal's p."}, "notes": ["Our DFT code projects the states on free atoms' orbitals, made orthogonal by Löwdin's method, and our own script averages over energy, so counts and shares are approximate.", "A shell's centre is the mean energy of the middle 80% of its filled states, over all its element's atoms, and its marks are the means around their 10% and 90% points. Its count includes its share of the bonds, so a formally empty shell has one too.", "Energies are from the Fermi level, and states are counted down to −17 eV. A shell may have gaps between its marks, so its centre is a mean and needn't be a level. Weight in a distant band can pull a mark far out, and the centre too.", "Densities of states are of both spins, and are converged to about 5%, except beside narrow peaks and in dips. Those at the Fermi level are averaged over about 0.1 eV, so beside a steep edge they take in its tail.", "The rest of the states lies in shells that aren't named, such as most elements' outer s, or in no orbital, as between the atoms. Most metals' empty p shells aren't projected on, so their neighbours' counts and shares take in part of that weight.", "The d shells of Y and Sc are wide enough to take in part of the neighbours' states, so their weight in the filled states and at the Fermi level can be too high."], "values": {"filled_shells": {"Y 4d": {"electrons_per_atom": 2.0, "centre_eV": -1.93, "lower_mark_eV": -6.5, "upper_mark_eV": -0.2}, "Sc 3d": {"electrons_per_atom": 1.9, "centre_eV": -1.78, "lower_mark_eV": -5.4, "upper_mark_eV": -0.2}, "Ga 4s": {"electrons_per_atom": 1.1, "centre_eV": -6.53, "lower_mark_eV": -9.0, "upper_mark_eV": -2.9}, "Ga 4p": {"electrons_per_atom": 2.3, "centre_eV": -2.71, "lower_mark_eV": -6.9, "upper_mark_eV": -0.8}}, "states_at_the_fermi_level_per_eV_per_atom": 0.65, "mean_states_per_eV_per_atom_in_ranges_from_the_fermi_level": {"−1.5 to 0 eV": 0.56, "−0.3 to 0 eV": 0.61, "0 to 0.3 eV": 0.71, "0 to 1.5 eV": 0.57}, "shares_at_the_fermi_level_percent": {"Sc 3d": 47, "Ga 4p": 25, "Y 4d": 21, "Ga 4s": 2, "the rest": 5}, "states_at_the_fermi_level_per_eV_per_atom_of_its_element": {"Y 4d": 0.96, "Sc 3d": 1.05, "Ga 4s": 0.025, "Ga 4p": 0.28}}, "structure": {"cell": {"a": 6.791, "c": 6.042}, "sites": [["Y", "2a", 0, 0, 0], ["Sc", "4d", 0, 0.5, 0.25], ["Ga", "8h", 0.3082, 0.3082, 0]], "relaxed_in": "r²SCAN", "starting_structure": "a calculated one from the Alexandria database"}, "ground_state": {"method": "r²SCAN", "program": "our DFT code", "energy_above_hull_meV_per_atom": 54, "magnetic_order": "none"}, "notes_on_the_results": {"notes": ["Within 1.5 eV of the Fermi level the density of states, per eV and atom and averaged over about 0.1 eV, is highest (0.88) at −1.30 eV. It stays above half of that from −2.38 to −0.98 eV, which reaches beyond those 1.5 eV. Within 1.5 eV of the Fermi level it is lowest (0.25) at −0.70 eV.", "The remaining notes are on the crystal's structure and ground state.", "Another structure of this formula, one from Alexandria in space group Immm, lies 42 meV per atom below the crystal."]}, "run_times": {"this_property": ["Our DFT code, r²SCAN single point with density of states (7 atoms, 8×8×8 k-mesh, 15×15×15 k-mesh for the density of states): 21 s on 16 vCPUs (Intel Xeon)."]}}